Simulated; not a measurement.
{"material": "amorphous SiO₂/largely crystalline HfO₂ with an oxide layer of 50% Ce and 50% Gd", "family": "dipole layers between amorphous silica and largely crystalline hafnia", "design": {"dopant": "Ce", "codopant": "Gd", "share": 50}, "added_cations_1e14_per_cm2": {"Ce": 3.63, "Gd": 3.63}, "method": "Learned potentials made this structure. NEP89 quenched the two films, and PET-MAD relaxed them, and then, with every mass set to 25 u, melted the middle of the stack at 5000 K, held it at 3200 K for 4.5 ps, cooled it to 1400 K in 9 ps and then to 100 K, and relaxed it. r²SCAN in VASP at 420 eV (PAW, Γ point, dipole correction) then relaxed it for up to 12 steps, towards 0.12 eV/Å. Atoms tagged 0 stayed where the potentials put them, and those tagged 2 moved as one body. A threshold shift is the vacuum step of a blank, which is the same stack with a layer of HfO₂, less this stack's. The learned potential is poor for open 4f shells, so it melted Y in place of Gd, and only the DFT relaxation tells the two apart. There Gd is trivalent, with its 4f electrons held in the core, so their levels are left out of the gap. Our DFT code has no PAW file of Eu, Gd or Yb with 4f in the core, so VASP calculated these cells. The undoped ones are our DFT code's.", "check_against_measurements": "This method missed its check: for six elements, differences between mean shifts were 0.32 V off, where 0.25 was allowed and predicting no change gives 0.44. That supports a large change's direction, and not its size. The other quantities are unchecked. No measured shift was compared for Ce. Measured with Gd alone, in other stacks: about −0.35 V from a cap of unknown dose, though +0.11 V without the gate's silicon overlayer (Caraveo-Frescas et al., Applied Physics Letters, 2012).", "limits": "There is no silicon channel, gate metal or fixed charge, and the layer was put at the interface by hand. The potentials have no explicit long-range electrostatics. PET-MAD's energies favour large dipoles more than r²SCAN's do, so it probably exaggerates differences between layers. The slab's free faces can set its gap. The melt's height is fixed by an assumed volume for each oxide, which the added thickness mostly repeats.", "note": "This is one small glass. Its step scatters from glass to glass by 0.6 to 1.2 V, depending on the layer, so only the mean of many is a prediction. A state's shares are of its weight inside VASP's PAW spheres, and another division would give other shares.", "zero_of_the_shifts": "The blank only adds HfO₂ to HfO₂, which should shift nothing, yet its vacuum step lies 0.26 ± 0.05 V from that of the stack with no layer, for an unknown cause. So the zero of these shifts is unsure by about that much, and those from the blank were mostly more negative than the measured ones.", "threshold_shift_of_all_cells_V": {"mean": -0.372, "standard_error": 0.061, "cells": 125, "mean_from_the_stack_with_no_layer": -0.116}, "r2SCAN": {"vacuum_step_hafnia_less_silica_eV": 0.316, "slab_gap_eV": 1.785, "highest_filled_state_shares": {"O": 0.94, "Si": 0.0, "Hf": 0.05, "Gd": 0.0, "Ce": 0.01}, "lowest_empty_state_shares": {"O": 0.01, "Si": 0.0, "Hf": 0.0, "Gd": 0.0, "Ce": 0.99}, "threshold_shift_V": -1.938, "largest_force_left_eV_per_angstrom": 0.141, "dopants": {"Ce": {"effective_coordination_number": 5.05, "oxygen_bond_angstrom": 2.198, "share_of_its_oxygens_on_Si": 0.05, "share_of_its_oxygens_on_Hf": 0.89}, "Gd": {"effective_coordination_number": 5.95, "oxygen_bond_angstrom": 2.313, "share_of_its_oxygens_on_Si": 0.33, "share_of_its_oxygens_on_Hf": 0.67}}, "Si_O_Si_bridges": 44, "oxygens_on_one_Si": 7, "O_O_bonds": 0}, "structure_from_the_learned_potentials": {"cell_angstrom": [10.5, 10.5, 29.0], "elements": "O Si O Si O O O Si Si Si Si O O O O O O O Si O O O O O O O O Si Si O O O Si Si Si Si O O O O O Si O Si Si O O Si O O O Si Si Si O O Si O O O O O O O O O O Si Si O O Si O O O O Hf O Hf O Hf O O O O O O O Hf O O O O Hf O Hf Hf Hf Hf Hf O O O O O O O O Hf Hf O O O O O O O O Hf Hf O O Hf O Hf O O Hf O Hf O Hf O O Hf O Hf O Hf Hf O Hf O O O O O O Gd O O O Ce O O O Gd O Ce O Ce Gd Ce O O Gd", "tags": "1110001101110111100011001101110100101100111100011110000000010000010000011221121111111212211212212211222212111121112221121222222221121121221211221111111111111111111111", "positions_angstrom": [[0.576, 8.195, 12.128], [0.14, 2.846, 12.563], [6.004, 2.606, 9.438], [8.991, 2.382, 6.185], [5.299, 9.043, 7.084], [9.316, 6.219, 5.099], [1.532, 1.96, 12.479], [8.02, 2.299, 11.564], [4.609, 7.704, 7.667], [0.526, 4.725, 10.051], [5.322, 2.579, 10.949], [1.927, 0.34, 10.454], [9.418, 9.768, 7.446], [9.29, 1.869, 12.475], [7.354, 5.687, 10.012], [4.06, 6.752, 11.832], [3.836, 5.51, 9.512], [3.86, 3.095, 7.972], [1.38, 1.75, 6.544], [6.755, 5.609, 5.091], [0.073, 3.669, 11.152], [4.771, 7.8, 9.271], [10.026, 8.776, 5.098], [5.055, 3.831, 5.832], [7.879, 3.908, 11.762], [8.328, 1.724, 10.049], [8.08, 2.36, 7.538], [3.812, 6.962, 10.276], [0.982, 7.714, 10.62], [2.546, 8.071, 10.364], [10.437, 7.407, 7.296], [6.463, 1.745, 11.829], [5.292, 5.45, 5.765], [2.692, 6.386, 6.116], [2.755, 1.013, 9.234], [8.342, 5.941, 8.724], [6.745, 6.099, 12.78], [9.771, 5.266, 9.201], [0.071, 2.704, 6.457], [8.96, 0.892, 5.48], [1.786, 3.989, 9.305], [2.622, 1.035, 11.799], [1.119, 6.108, 10.66], [9.828, 7.372, 12.964], [9.948, 10.167, 5.948], [8.339, 5.241, 7.284], [8.464, 3.611, 5.266], [7.28, 1.736, 8.81], [1.694, 3.091, 16.554], [0.159, 6.768, 14.173], [4.872, 3.865, 11.72], [4.161, 2.634, 6.45], [5.199, 0.071, 7.599], [8.218, 5.172, 5.665], [0.951, 0.298, 5.945], [2.693, 2.35, 5.778], [10.4, 7.28, 5.666], [2.547, 5.174, 7.209], [3.906, 0.121, 8.577], [10.481, 8.494, 9.632], [8.208, 7.57, 8.565], [5.4, 6.366, 7.132], [3.919, 6.022, 5.081], [6.625, 0.3, 8.306], [1.715, 1.569, 8.107], [3.749, 1.788, 10.633], [4.995, 1.237, 6.473], [9.597, 8.398, 8.296], [3.162, 4.442, 8.536], [3.12, 7.67, 7.01], [1.366, 6.71, 5.264], [7.741, 5.52, 11.622], [2.568, 0.906, 18.117], [1.801, 9.717, 23.914], [1.802, 6.219, 23.919], [5.428, 6.482, 15.366], [1.203, 2.534, 18.46], [1.799, 2.716, 23.915], [4.96, 10.23, 14.667], [2.812, 5.624, 16.997], [3.935, 0.928, 19.709], [5.177, 7.744, 17.948], [2.951, 2.988, 19.406], [5.264, 4.404, 18.017], [2.961, 6.628, 14.418], [4.206, 4.469, 21.905], [5.322, 8.724, 13.34], [9.455, 4.474, 21.904], [2.951, 7.968, 23.49], [5.34, 2.737, 20.264], [8.12, 6.198, 19.684], [9.459, 7.967, 21.905], [8.082, 8.145, 17.948], [2.948, 0.967, 23.487], [6.726, 0.97, 22.102], [1.302, 6.273, 18.427], [0.365, 9.717, 22.385], [5.616, 6.218, 22.389], [4.002, 7.917, 19.713], [9.146, 7.937, 19.831], [9.452, 0.973, 21.902], [1.481, 4.469, 22.1], [9.492, 9.721, 23.853], [9.49, 2.721, 23.855], [7.918, 0.907, 18.1], [9.494, 6.219, 23.861], [5.351, 6.269, 20.271], [0.108, 6.231, 20.276], [1.324, 9.734, 18.422], [4.233, 4.577, 19.814], [6.73, 4.47, 22.099], [8.113, 4.297, 17.961], [0.106, 7.974, 18.447], [5.306, 9.676, 20.115], [4.202, 0.968, 21.905], [7.053, 6.218, 23.918], [4.243, 9.72, 23.863], [8.171, 2.72, 20.042], [3.759, 7.25, 16.311], [8.197, 0.969, 23.487], [0.126, 9.765, 20.236], [4.243, 6.216, 23.858], [8.202, 7.968, 23.489], [1.486, 7.968, 22.099], [2.948, 4.466, 23.489], [7.049, 2.721, 23.916], [6.733, 7.967, 22.101], [5.612, 2.72, 22.389], [7.052, 9.717, 23.915], [9.22, 0.884, 19.823], [0.672, 9.42, 16.42], [5.614, 9.718, 22.39], [5.21, 1.033, 18.157], [8.051, 9.679, 20.019], [0.363, 2.719, 22.386], [3.467, 3.963, 14.669], [8.2, 4.469, 23.488], [1.477, 0.968, 22.098], [9.291, 4.51, 19.762], [0.365, 6.22, 22.389], [2.831, 9.666, 19.922], [6.833, 7.676, 14.338], [4.208, 7.974, 21.908], [4.239, 2.718, 23.857], [7.972, 6.769, 15.761], [0.204, 3.765, 13.824], [0.017, 0.906, 18.267], [6.455, 9.348, 15.635], [4.645, 5.267, 13.401], [8.677, 8.318, 13.6], [0.277, 6.196, 16.648], [0.159, 2.596, 20.277], [6.768, 2.727, 18.42], [9.148, 6.342, 11.882], [2.628, 8.031, 18.003], [2.874, 6.106, 19.772], [6.942, 6.181, 17.663], [4.961, 1.612, 15.311], [9.808, 7.977, 16.108], [3.508, 9.107, 15.33], [6.622, 9.691, 18.203], [1.366, 5.021, 15.127], [3.772, 2.936, 16.422], [3.409, 0.114, 12.824], [0.392, 4.418, 18.511], [3.037, 8.314, 13.118]]}, "structure_after_r2SCAN": {"cell_angstrom": [10.5, 10.5, 29.0], "elements": "O Si O Si O O O Si Si Si Si O O O O O O O Si O O O O O O O O Si Si O O O Si Si Si Si O O O O O Si O Si Si O O Si O O O Si Si Si O O Si O O O O O O O O O O Si Si O O Si O O O O Hf O Hf O Hf O O O O O O O Hf O O O O Hf O Hf Hf Hf Hf Hf O O O O O O O O Hf Hf O O O O O O O O Hf Hf O O Hf O Hf O O Hf O Hf O Hf O O Hf O Hf O Hf Hf O Hf O O O O O O Gd O O O Ce O O O Gd O Ce O Ce Gd Ce O O Gd", "tags": "1110001101110111100011001101110100101100111100011110000000010000010000011221121111111212211212212211222212111121112221121222222221121121221211221111111111111111111111", "positions_angstrom": [[0.617, 8.188, 12.039], [0.122, 2.754, 12.524], [6.001, 2.57, 9.394], [8.991, 2.382, 6.185], [5.299, 9.043, 7.084], [9.316, 6.219, 5.099], [1.521, 1.877, 12.469], [8.017, 2.227, 11.532], [4.609, 7.704, 7.667], [0.529, 4.7, 10.044], [5.311, 2.531, 10.894], [1.896, 0.295, 10.429], [9.418, 9.768, 7.446], [9.285, 1.766, 12.421], [7.359, 5.644, 9.989], [3.948, 6.766, 11.804], [3.857, 5.524, 9.469], [3.86, 3.095, 7.972], [1.38, 1.75, 6.544], [6.755, 5.609, 5.091], [0.105, 3.609, 11.125], [4.825, 7.792, 9.266], [10.026, 8.776, 5.098], [5.055, 3.831, 5.832], [7.919, 3.838, 11.71], [8.333, 1.662, 10.019], [8.08, 2.36, 7.538], [3.809, 6.974, 10.238], [1.017, 7.703, 10.535], [2.538, 8.05, 10.141], [10.437, 7.407, 7.296], [6.449, 1.699, 11.782], [5.292, 5.45, 5.765], [2.692, 6.386, 6.116], [2.745, 0.992, 9.242], [8.342, 5.941, 8.724], [6.82, 6.041, 12.705], [9.773, 5.25, 9.191], [0.071, 2.704, 6.457], [8.96, 0.892, 5.48], [1.789, 3.98, 9.289], [2.603, 0.933, 11.796], [1.137, 6.092, 10.618], [9.945, 7.273, 12.884], [9.948, 10.167, 5.948], [8.339, 5.241, 7.284], [8.464, 3.611, 5.266], [7.284, 1.718, 8.794], [1.879, 2.829, 16.37], [0.411, 6.695, 14.006], [4.871, 3.852, 11.587], [4.161, 2.634, 6.45], [5.199, 0.071, 7.599], [8.218, 5.172, 5.665], [0.951, 0.298, 5.945], [2.693, 2.35, 5.778], [10.4, 7.28, 5.666], [2.547, 5.174, 7.209], [3.906, 0.121, 8.577], [10.468, 8.502, 9.619], [8.208, 7.57, 8.565], [5.4, 6.366, 7.132], [3.919, 6.022, 5.081], [6.625, 0.3, 8.306], [1.715, 1.569, 8.107], [3.733, 1.726, 10.627], [4.995, 1.237, 6.473], [9.597, 8.398, 8.296], [3.162, 4.442, 8.536], [3.12, 7.67, 7.01], [1.366, 6.71, 5.264], [7.808, 5.448, 11.572], [2.773, 0.679, 17.962], [2.017, 9.468, 23.702], [2.018, 5.97, 23.707], [5.588, 6.31, 15.272], [1.407, 2.294, 18.272], [2.015, 2.467, 23.703], [5.117, 10.02, 14.607], [3.044, 5.337, 16.92], [4.157, 0.704, 19.521], [5.343, 7.535, 17.812], [3.175, 2.781, 19.145], [5.466, 4.137, 17.819], [3.087, 6.449, 14.43], [4.422, 4.22, 21.693], [5.421, 8.565, 13.284], [9.672, 4.225, 21.692], [3.168, 7.718, 23.278], [5.54, 2.492, 20.06], [8.358, 5.955, 19.52], [9.675, 7.717, 21.694], [8.282, 7.902, 17.803], [3.164, 0.718, 23.275], [6.943, 0.72, 21.89], [1.488, 6.039, 18.298], [0.582, 9.468, 22.173], [5.833, 5.969, 22.177], [4.19, 7.678, 19.567], [9.354, 7.704, 19.655], [9.668, 0.724, 21.69], [1.697, 4.22, 21.888], [9.708, 9.472, 23.641], [9.706, 2.472, 23.643], [8.139, 0.662, 17.941], [9.71, 5.969, 23.649], [5.575, 6.012, 20.045], [0.323, 5.993, 20.075], [1.543, 9.51, 18.255], [4.435, 4.345, 19.62], [6.947, 4.221, 21.887], [8.342, 4.056, 17.807], [0.309, 7.772, 18.282], [5.513, 9.445, 19.947], [4.418, 0.719, 21.693], [7.269, 5.969, 23.706], [4.459, 9.47, 23.651], [8.393, 2.473, 19.864], [3.921, 7.02, 16.264], [8.414, 0.72, 23.275], [0.342, 9.535, 20.044], [4.459, 5.967, 23.646], [8.418, 7.719, 23.277], [1.702, 7.719, 21.887], [3.164, 4.217, 23.277], [7.266, 2.471, 23.704], [6.949, 7.718, 21.889], [5.829, 2.471, 22.177], [7.268, 9.468, 23.704], [9.439, 0.644, 19.631], [0.967, 9.174, 16.239], [5.83, 9.468, 22.178], [5.417, 0.791, 17.969], [8.27, 9.447, 19.853], [0.579, 2.47, 22.174], [3.609, 3.776, 14.51], [8.416, 4.22, 23.276], [1.693, 0.719, 21.886], [9.504, 4.254, 19.573], [0.581, 5.97, 22.177], [3.054, 9.435, 19.727], [6.964, 7.521, 14.284], [4.424, 7.725, 21.696], [4.456, 2.469, 23.645], [8.145, 6.574, 15.602], [0.112, 3.669, 13.787], [0.234, 0.66, 18.071], [6.642, 9.181, 15.544], [4.713, 5.234, 13.319], [8.797, 8.194, 13.546], [0.496, 6.025, 16.516], [0.378, 2.35, 20.071], [6.994, 2.472, 18.243], [9.233, 6.242, 11.818], [2.8, 7.767, 17.879], [3.086, 5.876, 19.619], [7.12, 5.927, 17.544], [5.137, 1.43, 15.127], [9.971, 7.818, 16.016], [3.686, 8.913, 15.324], [6.817, 9.455, 18.079], [1.498, 4.781, 15.038], [3.972, 2.766, 16.274], [3.383, -0.032, 12.778], [0.602, 4.175, 18.327], [2.885, 8.216, 13.248]]}, "run_times": ["melt and quench of 2 cells with the learned potential PET-MAD, 64 runs (166 atoms): 2,301 to 6,951 s each on 4 vCPUs (AMD EPYC, Intel Xeon).", "r²SCAN relaxation in VASP, 128 runs (166 atoms): 1,410 to 22,341 s each on 16 vCPUs (AMD EPYC, Intel Xeon).", "HSE06 single point in VASP, 4 runs (166 atoms): 1,555 to 2,785 s each on 16 vCPUs (AMD EPYC, Intel Xeon)."]}